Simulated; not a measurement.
{"formula": "MgHgSn2As4", "space_group": "I-4", "property": "point defect", "of": {"defect": "Sb on Sn's site", "site": ["Sn", "2d", 0, 0.5, 0.75]}, "method": {"name": "r²SCAN+rVV10 supercell at one k-point, searched from several starting structures in PBEsol, corrected for its size, and set against HSE06's band edges", "program": "VASP 6.6.1, with our DFT code for the band edges and the permittivity, and pydefect 0.10.1 for the correction"}, "notes": ["Charges from +1 to −1 were calculated, in a supercell of 48 atoms whose images lie 11.3 Å apart. There, at one mean-value k-point, away from Γ, VASP relaxed 13 defect structures with PBEsol, and then, with r²SCAN+rVV10, the best at each charge that the defect held. A relaxation stops, often at its first step in the second functional, once it is predicted to gain under 4 meV more in the first or 8 meV in the second, and that gain is counted. One that runs out of steps may have up to 50 meV left. The size correction (after Kumagai and Oba) uses a static permittivity of 15.8 to 17.1 by axis, from our DFT code's perturbation theory with r²SCAN. That functional gives this crystal a direct gap of only 0.19 eV, so the permittivity is a rough one, from a coarse k-mesh that avoids the points of high symmetry. Of two sites it is on the one that is lowest at a charge of +1, by 0.02 eV in PBEsol. Its other charges were started only there, and on another site its levels may differ.", "The remaining notes are on the crystal's structure and ground state.", "The ground state's two gaps alone don't show whether spin–orbit coupling has inverted the bands."], "caution": "Some of these results are doubtful; see the notes after them.", "structure": {"cell": {"a": 6.095, "c": 11.921}, "sites": [["Mg", "2a", 0, 0, 0], ["Hg", "2c", 0, 0.5, 0.25], ["Sn", "2b", 0, 0, 0.5], ["Sn", "2d", 0, 0.5, 0.75], ["As", "8g", 0.2467, 0.2518, 0.8766]], "relaxed_in": "r²SCAN+rVV10", "starting_structure": "a calculated one from the Open Quantum Materials Database"}, "values": {"host_band_gap_eV": 0.46, "stable_charges": [1, 0], "transition_levels": [{"charges": "+1/0", "above_valence_band_eV": 0.45, "below_conduction_band_eV": 0.0, "kind": "shallow donor"}], "formation_energy_with_fermi_level_at_valence_band_top_eV": {"+1": 0.23, "0": 0.68}, "formation_energy_with_fermi_level_in_mid_gap_eV": 0.46, "growth_for_these_energies": {"favours_the_defect": "most", "chemical_potentials_from_elements_at_0_K_eV": {"Sb": 0.0, "Sn": -0.16}, "in_equilibrium_with": ["the phases into which the crystal would decompose, in its place", "elemental Sb", "solid MgSnAs₂ from the Materials Project", "solid MgAs₄ from the Materials Project", "solid SnAs (structure by analogy)"]}}, "ground_state": {"method": "r²SCAN+rVV10", "program": "our DFT code", "energy_above_hull_meV_per_atom": 13, "magnetic_order": "none"}, "notes_on_the_results": {"notes": ["Aligned by the mean electrostatic potential, HSE06's valence-band top lies 0.15 eV below r²SCAN+rVV10's, and its conduction-band bottom 0.15 eV above r²SCAN+rVV10's, whose gap is 0.16 eV with the supercell's settings. These values leave out spin–orbit coupling, which narrows the ground state's gap by 0.09 eV. Unless it is said below, a deep level stays put while those edges move, so its depth changes by that edge's shift.", "The level (+1/0) is shallow: no deeper state of its electron was found by a search that began in PBEsol, and a hydrogen-like model with a calculated band mass of 0.056 free-electron masses binds it by under 0.01 eV.", "At a charge of +1, it has 4 As at 2.62 Å, where Sn had 4 As at 2.61 Å.", "These energies put the crystal 13 meV per atom above its competing phases of other formulas, which is within the functional's error, so it is taken as level with them, which narrows the chemical potentials' range or fixes them.", "With the Fermi level at the valence-band top, the formation energy is 2.38 eV at a charge of −1. By these runs that charge is never stable, and in a larger cell the defect may not keep it.", "With so narrow a gap in r²SCAN the bands are far from parabolic, so the band mass is rough, and so is a shallow level's depth. Only the nearest neighbours are listed, so longer bonds may be left out.", "The remaining notes are on the crystal's structure and ground state.", "In r²SCAN+rVV10, a gap as narrow as this crystal's is often half the real one, or less."], "on_the_method": {"known_error": "Twenty donors' levels were 0.15 eV from measured ones on average, but the seven deeper than 0.1 eV were 0.4 off and the worst 1.4; formation energies were 0.5 eV off for Schottky and Frenkel pairs, nearly all in halides, and a like calculation of neutral oxygen vacancies was 0.8 eV off."}}, "run_times": {"this_property": ["Our DFT code, r²SCAN single point, 2 runs (8 atoms): 10 s (4×4×4 k-mesh) and 21 s (200 k-points) on 4 vCPUs (Intel Xeon Platinum 8259CL).", "Our DFT code, r²SCAN single point with band energies, 3 runs (8 atoms, 5×5×5 k-mesh): from 15 s (bands at 3 k-points) to 30 s (bands at 97 k-points) on 4 vCPUs (Intel Xeon), summing to 62 s.", "Our DFT code, HSE06 single point (8 atoms, 75 k-points): 71 s on 16 vCPUs (AMD EPYC).", "Our DFT code, HSE06 single point with band energies (8 atoms, 75 k-points, bands at 3 k-points): 2.0 min on 16 vCPUs (AMD EPYC).", "Our DFT code, r²SCAN single point with band energies (8 atoms, 75 k-points, bands at 4 k-points): 12 s on 4 vCPUs (AMD EPYC).", "Our DFT code, r²SCAN DFPT permittivity and Born charges with their ground state (8 atoms, 4×4×4 k-mesh): 3.4 min on 16 vCPUs (AMD EPYC).", "Our DFT code, r²SCAN DFPT Γ-point phonons with their ground state (8 atoms, 4×4×4 k-mesh): 11 min on 16 vCPUs (AMD EPYC).", "pydefect, finite-size charge corrections, 13 runs: 2 to 3 s each on 4 vCPUs (AMD EPYC), summing to 33 s.", "Its runs, timed or not, include those on the perfect crystal, and any on an element, but not those behind its hull of competing phases."]}}